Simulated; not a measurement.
{"formula": "Nb6FeSn2", "space_group": "P-62m", "property": "magnetic ground state among collinear orders", "method": {"name": "r²SCAN", "program": "dft", "known_error": "On metals of V to Ni other than oxides and halides in our tests, it told rightly whether a magnet has a net moment or is an antiferromagnet in 82 of 96, made strong magnets' net moments 14% too large on average, and gave moments to 13 of 22 that have no magnetic order. Its competing phases and elements may have used any of our builds. Put on one zero, their energies agreed within 0.13 meV per atom in nine of ten, but about one magnetic run in fifty ended in another state."}, "notes": ["The moments are spins alone, and a site's is that within a sphere whose radius is about 0.4 of its atom's shortest bond.", "A label such as Nb1 counts that element's sites, in the structure's order.", "The values with spin–orbit coupling rest on a further run, with no atom moved and the spins started along c. All the others leave it out.", "r²SCAN puts the magnetic metals Cr, Fe and Co too low in energy beside many of their compounds, so one that has been made can seem unstable, most of all where that element is among its competing phases.", "Plain r²SCAN's moments in the antiferromagnetic metals that we tested were about right where the measured ones are large, but 1 to 2 μB too high where those are about 2 μB or less. Plain r²SCAN also gives moments, small or large, to many metals that have no magnetic order."], "caution": "Some of these results are doubtful; see the notes after them.", "values": {"magnetic_order": "antiferromagnetic", "kind_of_order_is_decided_in_this_method": true, "net_moment_μB_per_formula_unit": 0.0, "site_moments_μB": {"Nb1": [0.05, -0.05], "Nb2": [0.13, -0.13, 0.0], "Fe": [1.02, -1.02]}, "with_spin_orbit": {"sizes_of_spin_moments_μB": {"Fe": 1.01}}, "without_it_on_the_same_k_points": {"sizes_of_spin_moments_μB": {"Fe": 1.01}}, "list_of_orders": [{"order": "the ground state's order (spins opposed in half of the Fe–Fe pairs at 3.41 Å and none at 7.45 Å)", "energy_meV_per_magnetic_atom": -7.5}, {"order": "spins opposed in half of the Fe–Fe pairs at 3.41 Å and 2/3 at 7.45 Å", "energy_meV_per_magnetic_atom": -0.2}, {"order": "parallel spins (1.3 μB on Fe)", "energy_meV_per_magnetic_atom": 0}, {"order": "spins opposed in none of the Fe–Fe pairs at 3.41 Å and 2/3 at 7.45 Å", "energy_meV_per_magnetic_atom": 13.6}, {"order": "spins opposed in all of the Fe–Fe pairs at 3.41 Å and 2/3 at 7.45 Å", "energy_meV_per_magnetic_atom": 15.1}]}, "structure": {"cell": {"a": 7.45, "c": 3.414}, "sites": [["Nb", "3f", 0.3904, 0, 0], ["Nb", "3g", 0.7572, 0, 0.5], ["Fe", "1a", 0, 0, 0], ["Sn", "2d", "1/3", "2/3", 0.5]], "relaxed_in": "r²SCAN", "starting_structure": "a calculated one from the Alexandria database"}, "ground_state": {"method": "r²SCAN", "program": "dft", "energy_above_hull_meV_per_atom": 135}, "notes_on_the_results": {"notes": ["By their coarse meshes of k-points, the list's energies can be several meV off.", "Spins are opposed in half of the Fe–Fe pairs at 3.41 Å. The spins form (001) layers 3.4 Å apart, two up and two down.", "This is the lowest state found from 12 collinear starts. The list's distances and energies, per Fe, are from rougher runs with fewer k-points, on the structure relaxed from parallel spins. With the two compared states relaxed and with the full k-points, this state lies 6.3 meV per Fe below parallel spins. The list leaves out further states, from +17.4 up."]}}